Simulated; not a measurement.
{"formula": "Zn2TiWO6", "space_group": "R3", "property": "band gap and magnetic moments under pressure", "method": {"name": "r²SCAN+U (U = 1.4 eV on Ti and 3 eV on W), from cells of slightly less and more volume with the shape and atoms relaxed, at 0 K", "program": "dft", "known_error": "In our tests of r²SCAN on nine mostly stiff crystals without moments, the gap's dE/d ln V was on average 1.0 eV from the measured one and its dE/dP 7 meV per GPa, though a soft crystal's error per GPa can be many times that, and those tests say nothing of a magnet's slopes."}, "notes": ["The slopes leave out spin–orbit coupling, which can change them.", "The remaining notes are on the crystal's structure and ground state.", "The gap in r²SCAN+U may be too narrow, but a U on Mo or W can also open a gap in a crystal that is really a metal.", "The magnetic orders were compared without spin–orbit coupling, which is strong on W, and can change which is lowest.", "r²SCAN+U can choose the wrong magnetic order, or give one to a crystal that really has none."], "caution": "Some of these results are doubtful; see the notes after them.", "values": {"gap_slope_with_pressure_meV_per_GPa": -3.0, "gap_slope_with_log_volume_eV": 0.63, "least_direct_gap_slope_with_log_volume_eV": 0.57, "log_moment_slope_with_log_volume": 0.22, "hydrostatic_bulk_modulus_GPa": 214}, "structure": {"cell": {"a": 5.163, "c": 13.886}, "sites": [["Zn", "3a", 0, 0, 0], ["Zn", "3a", 0, 0, 0.4885], ["Ti", "3a", 0, 0, 0.2184], ["W", "3a", 0, 0, 0.715], ["O", "9b", -0.0036, 0.6303, 0.9573], ["O", "9b", 0.0438, 0.3509, 0.793]], "relaxed_in": "r²SCAN+U (U = 1.4 eV on Ti and 3 eV on W)", "starting_structure": "a calculated one from the Alexandria database"}, "ground_state": {"method": "r²SCAN+U", "program": "dft", "energy_above_hull_meV_per_atom": 81, "band_gap_eV": 1.16, "band_gap_with_spin_orbit_eV": 1.14, "magnetic_order": "antiferromagnetic"}, "notes_on_the_results": {"notes": ["With 2% less and more volume (steps of 0.02 in ln V), and the shape and atoms relaxed, in the same magnetic order, the pressure changes by +4.49 and −4.08 GPa, which is a bulk modulus of 214 GPa. Each 1% of volume changes a by 0.29% and c by 0.43%.", "The r²SCAN+U gap changes by −12 meV when squeezed and by +14 meV when stretched, so dE/d ln V is 0.63 eV and dE/dP is −3.0 meV per GPa.", "The least direct gap changes by −11 meV when squeezed and by +12 meV when stretched, so its dE/d ln V is 0.57 eV and its dE/dP is −2.7 meV per GPa.", "The integral of the spin density's size, which is 0.20 μB per atom, changes by −0.41% when squeezed and by +0.46% when stretched, so d ln m/d ln V is 0.22.", "A slope of under 1 eV in the volume is within the method's error, so even its sign is unsure.", "The remaining notes are on the crystal's structure and ground state.", "The lowest calculated mixture of competing phases rests on the fitted energy of W, with which that metal's compounds are usually off by 0.1 eV for each of its atoms, and seldom by over 0.3. Alloys and other metal-rich compounds of W are left out in r²SCAN+U, and one of them might lower the mixture."]}, "run_times": {"this_property": ["r²SCAN+U relaxation in a fixed cell, 5 runs (20 atoms, 196 k-points, spin-polarised): from 25 s (5 steps) to 38 s (6 steps) on 16 vCPUs (AMD EPYC), summing to 2.6 min.", "r²SCAN+U single point with band energies, 3 runs (20 atoms, 196 k-points, spin-polarised): from 16 s to 19 s (both of those: bands at 33 k-points) on 16 vCPUs (AMD EPYC), summing to 51 s.", "Together these used 55 vCPU-minutes."]}}